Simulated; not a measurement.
{"formula": "La4N2BrCl", "space_group": "P-6m2", "property": "electric field gradients and quadrupole couplings", "method": {"name": "r²SCAN", "program": "dft", "known_error": "In our tests on 74 crystals, 83 quadrupole couplings of various elements lay typically 10% from the measured ones, and within 25% four times in five, though small ones can be far off."}, "notes": ["The gradients are for atoms at rest. Vzz is the tensor's principal value of largest size. A coupling is the size of eQVzz/h, for the isotope's tabulated quadrupole moment Q (Stone, IAEA, INDC(NDS)-0833, 2021). A site's number counts its element's sites in the structure's order."], "caution": "Some of these results are doubtful; see the notes after them.", "structure": {"cell": {"a": 3.775, "c": 14.726}, "sites": [["La", "2g", 0, 0, 0.3481], ["La", "2h", "1/3", "2/3", 0.1632], ["N", "2i", "2/3", "1/3", 0.2571], ["Br", "1a", 0, 0, 0], ["Cl", "1d", "1/3", "2/3", 0.5]], "relaxed_in": "r²SCAN", "starting_structure": "a calculated one from the Open Quantum Materials Database"}, "values": {"sites": {"La1": {"Vzz_1e21_V_per_m2": 1.21, "asymmetry": 0.0, "isotope": "139La", "quadrupole_coupling_size_MHz": 6.02, "highest_NQR_line_MHz": 1.29}, "La2": {"Vzz_1e21_V_per_m2": 0.28, "asymmetry": 0.0, "isotope": "139La", "quadrupole_coupling_size_MHz": 1.41, "highest_NQR_line_MHz": 0.302}, "N": {"Vzz_1e21_V_per_m2": 0.22, "asymmetry": 0.0, "isotope": "14N", "quadrupole_coupling_size_MHz": 0.109, "highest_NQR_line_MHz": 0.082}, "Br": {"Vzz_1e21_V_per_m2": 9.05, "asymmetry": 0.0, "isotope": "79Br", "quadrupole_coupling_size_MHz": 67.6, "highest_NQR_line_MHz": 33.8}, "Cl": {"Vzz_1e21_V_per_m2": 2.4, "asymmetry": 0.0, "Vzz_axis": "along c", "isotope": "35Cl", "quadrupole_coupling_size_MHz": 4.75, "highest_NQR_line_MHz": 2.38}}}, "ground_state": {"method": "r²SCAN", "program": "dft", "energy_above_hull_meV_per_atom": 0, "magnetic_order": "none"}, "notes_on_the_results": {"notes": ["By Löwdin's projections, Cl's p orbital along the axis of Vzz holds 1.76 electrons, and the two across it 1.82 each on average. These counts move charge from anions to cations, so they compare only between sites with like neighbours, and to about 0.03 electron. In our tests an imbalance of under 0.2 electron followed the gradient poorly.", "At La1, La2, N and Br, a coarser mesh of k-points may change the gradient by up to a quarter, or by 0.04 × 10²¹ V/m² where it is small."]}, "run_times": {"this_property": ["r²SCAN single point with electric field gradients (8 atoms, 2,904 k-points): 12 s on 16 vCPUs (AMD EPYC).", "r²SCAN single point with electric field gradients (8 atoms, 1,445 k-points): 13 s on 4 vCPUs (AMD EPYC).", "r²SCAN single point (8 atoms, 676 k-points): 15 s on 4 vCPUs (AMD EPYC).", "Together these used 5.1 vCPU-minutes."]}}